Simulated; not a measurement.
{"formula": "Sr2NdCu2NbO8", "space_group": "I4/mcm", "property": "magnetic ordering temperature, exchange couplings and magnons", "method": {"name": "r²SCAN linear response, with a classical Monte Carlo", "program": "Our DFT code and UppASD 6.0.2"}, "notes": ["These values belong to the calculated collinear order, which may well not be the real one, and another order would have others.", "The spins are turned slightly, with all the electrons free to relax, and the energy is mapped on E = −Σ J e·e over pairs of unit vectors, so a positive J favours parallel spins.", "The response leaves out the U with which the crystal was relaxed.", "The Curie–Weiss temperature is much rougher than an ordering temperature, and can have the wrong sign where couplings compete.", "A coupling's neighbours are the number of such pairs that an atom of its first site has, on average.", "With the same couplings, quantum spins S would have mean-field and Curie–Weiss temperatures (S + 1)/S times as large as these classical ones.", "The remaining notes are on the crystal's structure and ground state.", "Nd is calculated as trivalent, with its 4f electrons held in the core, so their moment and levels are left out. Its PAW file is pslibrary's, regenerated with an added f projector that was set by agreement with VASP.", "In our tests on ten oxides and oxychlorides of divalent Cu, the gap in r²SCAN with a U missed measured ones by 0.4 eV on average, and was from 1.0 too narrow to 0.4 too wide.", "r²SCAN+U can choose the wrong magnetic order, or give one to a crystal that really has none."], "caution": "Some of these results are doubtful; see the notes after them.", "values": {"neel_temperature_without_4f_moments_K": 247, "mean_field_temperature_without_4f_moments_K": 416, "curie_weiss_temperature_without_4f_moments_K": -323, "model_keeps_the_order": true, "magnon_bandwidth_meV": 433, "fastest_magnon_speed_km_per_s": 140, "mean_spins_with_what_they_induce_μB": {"Cu": 0.65}, "chief_couplings": [{"pair": "Cu–Cu", "distance_Å": 3.43, "neighbours": 1, "spins": "opposed", "J_meV": -2.5}, {"pair": "Cu–Cu", "distance_Å": 3.89, "neighbours": 4, "spins": "opposed", "J_meV": -20.7}, {"pair": "Cu–Cu", "distance_Å": 5.18, "neighbours": 4, "spins": "parallel", "J_meV": 0.6}, {"pair": "Cu–Cu", "distance_Å": 5.5, "neighbours": 4, "spins": "parallel", "J_meV": 5.5}, {"pair": "Cu–Cu", "distance_Å": 7.77, "neighbours": 4, "spins": "parallel", "J_meV": -3.7}, {"pair": "Cu–Cu", "distance_Å": 8.69, "neighbours": 8, "spins": "opposed", "J_meV": -1.2}, {"pair": "Cu–Cu", "distance_Å": 9.17, "neighbours": 4, "spins": "opposed", "J_meV": 0.02}, {"pair": "Cu–Cu", "distance_Å": 10.99, "neighbours": 4, "spins": "parallel", "J_meV": 1.3}]}, "structure": {"cell": {"a": 5.496, "c": 23.461}, "sites": [["Sr", "8g", 0, 0.5, 0.099], ["Nd", "4b", 0, 0.5, 0.25], ["Cu", "8f", 0, 0, 0.1769], ["Nb", "4c", 0, 0, 0], ["O", "8f", 0, 0, 0.0829], ["O", "8h", 0.1858, 0.6858, 0], ["O", "16l", 0.2483, 0.7483, 0.3157]], "relaxed_in": "r²SCAN+U (U = 3 eV on Cu)", "starting_structure": "a calculated one from the Open Quantum Materials Database"}, "ground_state": {"method": "r²SCAN+U", "program": "our DFT code", "energy_above_hull_meV_per_atom": 0, "magnetic_order_without_4f_moments": "antiferromagnetic"}, "notes_on_the_results": {"notes": ["In this calculation it is an insulator. The 4f spins of Nd are left out, since those electrons are held in the core. So these results are for the other spins alone. In the real crystal the 4f spins couple to those, which can change the order, its temperature and its magnons, most where the other spins' own couplings are weak.", "All of one atom's couplings add up to: Cu +107 meV. In such a sum each counts as positive where it favours this order. The model fades them out between 7 and 14 Å, and each sum is of the faded ones, though the chief couplings are given whole. In the model, parallel spins lie 95 meV per spin above this order, with the structure held.", "Cooled in UppASD, the model ends in another collinear order, 0.09 meV per spin below this order. That gain is only 0.2% of the cooled state's energy. In that state the Cu–Cu pairs at 8.30 Å that are parallel in this order have a mean cosine of −1.00, and the Cu–Cu pairs at 9.17 Å that are opposed in this order have a mean cosine of +1.00. It differs only in how its layers are stacked, so it counts as the same.", "In one direction its order has next to no stiffness, since its layers or chains are hardly coupled or since couplings cancel, and a lone layer or chain of such spins never quite orders. So the Monte Carlo's figure is only an estimate: the temperature at which the order spreads across the finite sample that was simulated, or across one of its layers. Whether and where the real crystal orders would depend on its anisotropy and on quantum fluctuations, which are left out.", "The magnons are from linear spin-wave theory without anisotropy. The long waves' speed in the slowest direction couldn't be settled.", "The response is on a k-mesh of 72 points, with a smearing of 0.05 eV.", "On Cu, r²SCAN's magnons are probably too high, as Sr₂CuO₂Cl₂'s are by nearly half."]}, "run_times": {"this_property": ["Our DFT code, r²SCAN single point (28 atoms, 75 k-points, spin-polarised, light settings): 17 s on 16 vCPUs (AMD EPYC).", "Our DFT code, r²SCAN single point with exchange couplings (28 atoms, 72 k-points, spin-polarised): 4.8 min on 16 vCPUs (Intel Xeon).", "UppASD, classical Heisenberg Monte Carlo temperature scan with the model's ground state and spin waves (4 spins and 232 couplings per cell, supercells of some thousands of spins): 5.1 min on 2 vCPUs (AMD EPYC).", "Together these used 91 vCPU-minutes."]}}